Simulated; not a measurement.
{"title": "Diffusion of Si through Al₃Sc, by Al vacancies", "series": ["Guests in Al₃Sc, on the Al site", "Si in intermetallic compounds, on a host atom's site"], "method": "Plane-wave PAW DFT in our DFT code, in a neutral periodic cell of the ideal crystal, of fixed size, at 0 K, with no zero-point energy or spin–orbit coupling. The learned potential PET-OMat-S 1.0 proposed starting structures, and gives none of the values. r²SCAN relaxed them with quicker settings: a 2×2×2 k-mesh, a smearing of 0.2 eV, coarser grids, larger cores for a host's late metals, and plane waves that fade out around 390 eV. r²SCAN's energies are single points at those structures, on a 6×6×6 mesh (interpolated from a coarser one) with that cutoff at 390 eV and a search for lower electronic and magnetic states, and are extrapolated from a smearing of 0.1 eV to none. PBEsol, RPBE and optB86b-vdW gave single points on the coarse mesh, with spin only where r²SCAN has moments and with those structures stretched to each one's own lattice, and take r²SCAN's correction for the mesh.", "search": "The potential found 9 forms and tried 24 paths between them. r²SCAN then made 10 relaxations, screened the saddles that could matter by single points, and made 5 climbing-image elastic bands, from bent starts. No saddle's vibrations were calculated. The search allows one vacancy, within 5.3 Å of the guest, and at most one host atom on a wrong site, so it leaves out clusters of vacancies. This is diffusion through the perfect lattice, while in a real film grain boundaries are often much faster.", "definitions": "The migration barrier is the highest saddle of the lowest path found on which the guest can travel without end, over the defect's lowest form. The pair has to travel as a whole, so the vacancy must also get round the guest, or leave it and come back. A binding energy is positive where the two attract. The activation energies are the highest saddle over the lone guest on its site, with and without the cost of making the vacancy, and hold at low temperature while few guests are paired. But where a vacancy costs less than the binding energy, most guests on these sites are paired in equilibrium, so the one with equilibrium vacancies counts from the pair, and equals the migration barrier. Clusters aren't allowed for. A guest that prefers another sort of site has to pay that difference too. A removed host atom goes to a reservoir at either of two limits. Each is where the host meets that pure element (face-centred cubic Al; hexagonal close-packed Sc) or, if that comes first, where the other element's vacancies cost nothing. Each method has its own limits, which are named as in r²SCAN. These are outer bounds, which ignore antisites, the host's other compounds and any that the guest would form. A relaxation volume is by how much the defect would swell a free crystal, and directions are on the conventional cell's three axes.", "known_errors": "Against measurements, the main method's activation energies with equilibrium vacancies, taken at a pure element's chemical potential or midway between the two and not at these records' narrower limits, were 51% off on average (2.25 eV, and at worst 101% too high, for Mo in MoSi₂) for 10 cases in TiC, ZrC, NbC, NiAl, MoSi₂, TiSi₂, CoSi₂ and TiN, and 9 were too high. That misses our mark for the values. The other functionals erred alike. The cell's size and the search's limits explain a part. The rest, which wasn't tested, is probably that real samples are off stoichiometry, and diffuse by clusters of defects or along boundaries. So diffusion in a real film may be many decades faster. The barrier wasn't checked apart from the other terms. In tests, a final mesh 1.6 times as dense moved 9 barriers by 0.01 eV on average (0.4% of their size, and 0.03 eV at most), and 21 vacancies' formation energies by 0.03 eV on average (1.4% of their size, and 0.13 eV at most). Cells of twice the size moved 14 barriers by 0.09 eV on average (3.0% of their size, and 0.39 eV at most), and 12 vacancies' formation energies by 0.07 eV on average (2.3% of their size, and 0.29 eV at most). VASP in our DFT code's place moved 7 barriers by 0.01 eV on average (0.3% of their size, and 0.02 eV at most), and 4 vacancies' formation energies by 0.01 eV on average (0.3% of their size, and 0.02 eV at most). The search can miss a lower path or form. Of 53 routes that a test searched again, twice as hard and with other potentials, 4 ended with a saddle or a resting form over 0.1 eV lower, and 2 with one that much higher, by up to 23% of the barrier. Binding energies are less sure in proportion. The denser mesh moved 7 of them by 0.03 eV on average (9% of their size, and 0.06 eV at most), and the larger cells moved 10 by 0.04 eV (10%, and 0.14 eV at most).", "host": {"name": "Al₃Sc", "structure": "Cu₃Au type", "space_group": "Pm-3m (221)", "r²SCAN lattice constants, Å": [4.087, 4.087, 4.087], "r²SCAN bulk modulus, GPa": 94, "supercell": "108 sites, at least 12.26 Å from their images", "formation energy, eV per atom": {"r²SCAN": -0.49, "PBEsol": -0.47, "RPBE": -0.44, "optB86b-vdW": -0.48}, "r²SCAN mean Bader charges, e": {"Al": -0.42, "Sc": 1.25}, "r²SCAN chemical potentials, in eV from the pure elements'": {"Al-rich": {"Al": 0.0, "Sc": -1.96}, "Sc-rich": {"Al": -0.65, "Sc": 0.0}}}, "values": {"migration barrier, eV": {"r²SCAN": 1.19, "PBEsol": 1.08, "RPBE": 1.02, "optB86b-vdW": 1.03}, "vacancy's formation energy, eV": {"against pure Al": {"r²SCAN": 1.51, "PBEsol": 1.57, "RPBE": 1.35, "optB86b-vdW": 1.45}, "Al-rich": {"r²SCAN": 1.51, "PBEsol": 1.57, "RPBE": 1.35, "optB86b-vdW": 1.45}, "Sc-rich": {"r²SCAN": 0.86, "PBEsol": 0.94, "RPBE": 0.76, "optB86b-vdW": 0.81}}, "activation energy with equilibrium vacancies, eV": {"Al-rich": {"r²SCAN": 2.49, "PBEsol": 2.47, "RPBE": 2.19, "optB86b-vdW": 2.3}, "Sc-rich": {"r²SCAN": 1.84, "PBEsol": 1.84, "RPBE": 1.6, "optB86b-vdW": 1.66}}, "binding energy of the lowest pair, eV": {"r²SCAN": 0.21, "PBEsol": 0.18, "RPBE": 0.18, "optB86b-vdW": 0.18}, "activation energy at a fixed concentration of vacancies, eV": {"r²SCAN": 0.98, "PBEsol": 0.9, "RPBE": 0.84, "optB86b-vdW": 0.85}, "r²SCAN binding energy of a pair 5.01 Å apart, partly with the quicker settings, eV": 0.06, "the path's highest hop that moves the guest": {"in which": "the guest moves 2.86 Å", "its top over the lowest pair, eV": {"r²SCAN": 1.05, "PBEsol": 1.06, "RPBE": 0.93, "optB86b-vdW": 0.98}}, "directions": "That barrier is for travel in all three dimensions.", "agreement": "r²SCAN, PBEsol, RPBE and optB86b-vdW put the migration barrier from 1.02 to 1.19 eV, a spread of 14% of r²SCAN's value."}, "rates": {"about": "Each is log₁₀ of a rate in s⁻¹, as ν exp(−E/kT) with that functional's energy. ν is 4.8 THz, the frequency in a sine-shaped well of the limiting hop's r²SCAN height, length and mass. That leaves out the entropy and the number of equivalent hops, which can add two or more decades, and an error of 0.1 eV is 0.75 decades at 400 °C.", "one pair's passages over the highest saddle": {"100 °C": {"r²SCAN": -3.4, "PBEsol": -1.9, "RPBE": -1.1, "optB86b-vdW": -1.3}, "400 °C": {"r²SCAN": 3.8, "PBEsol": 4.6, "RPBE": 5.0, "optB86b-vdW": 5.0}, "800 °C": {"r²SCAN": 7.1, "PBEsol": 7.6, "RPBE": 7.9, "optB86b-vdW": 7.8}}}, "the lowest form, in r²SCAN": {"form": "The guest is on a site of Al, 0.01 Å from its centre. Empty site: Al (2.9 Å from the guest).", "guest's nearest atoms' distances, Å": {"Sc": [2.81, 2.81, 2.84, 2.84], "Al": [2.87, 2.87, 2.9, 2.9, 2.91, 2.91, 2.92]}, "guest's Bader charge, e": -1.58, "guest's Bader volume, Å³": 26.0, "guest's moment, μB": 0.0, "relaxation volume, Å³": -5.0, "atoms around the guest (x y z from it, Å)": "Sc -1.99 -1.99 -0.01; Sc 1.99 -1.99 -0.01; Sc -2.00 2.01 -0.01; Sc 2.00 2.01 -0.01; Al -2.01 -0.01 2.05; Al 2.01 -0.01 2.05; Al 0.00 -2.04 -2.06; Al 0.00 2.04 -2.07; Al -2.04 0.01 -2.07; Al 2.04 0.00 -2.07; Al 0.00 2.08 2.05"}, "the highest saddle, in r²SCAN": {"on a hop in which": "an atom of Al moves 2.81 Å", "that atom's nearest atoms' distances, Å": {"Al": [2.55, 2.55, 2.98, 2.98], "Sc": [2.76, 2.76]}, "guest's nearest atoms' distances, Å": {"Sc": [2.77, 2.81, 2.83, 2.83], "Al": [2.79, 2.89, 2.89, 2.91, 2.92, 2.92, 2.94, 2.95]}, "guest's Bader charge, e": -1.64, "guest's Bader volume, Å³": 24.5, "guest's moment, μB": 0.0, "relaxation volume, Å³": -1.2, "atoms around the guest (x y z from it, Å)": "Sc 1.90 -2.02 0.01; Al 1.84 0.02 -2.10; Sc 2.00 1.97 -0.03; Sc -2.00 2.00 -0.01; Sc -2.00 -2.00 -0.01; Al 2.04 -0.01 2.04; Al 0.00 2.05 2.04; Al -2.05 0.00 2.06; Al -0.02 -2.05 2.07; Al -2.05 0.00 -2.08; Al -0.02 2.08 -2.08; Al -0.01 -2.08 -2.09"}, "path": {"about": "Energies here are r²SCAN's with the quicker settings, over form A, which is the lowest with the final ones. These hops can be repeated without end, and each round advances the guest by 2.36 Å along [1 1 1] on average.", "forms": {"A": {"energy, eV": 0.0, "form": "The guest is on a site of Al, 0.01 Å from its centre. Empty site: Al (2.9 Å from the guest)."}, "B": {"energy, eV": 0.15, "form": "The guest is on a site of Al, 0.01 Å from its centre. Empty site: Al (5.0 Å from the guest)."}, "C": {"energy, eV": 0.17, "form": "The guest is on a site of Al, 0.04 Å from its centre. Empty site: Al (4.0 Å from the guest)."}}, "hops": [{"from": "A", "to": "B", "in which": "an atom of Al moves 2.8 Å", "top, eV": 1.04}, {"from": "B", "to": "C", "in which": "an atom of Al moves 2.81 Å", "top, eV": 1.16}, {"from": "C", "to": "B", "in which": "an atom of Al moves 2.81 Å", "top, eV": 1.16}, {"from": "B", "to": "A", "in which": "an atom of Al moves 2.8 Å", "top, eV": 1.04}, {"from": "A", "to": "A", "in which": "the guest moves 2.86 Å", "top, eV": 0.99}, {"from": "A", "to": "A", "in which": "an atom of Al moves 2.81 Å", "top, eV": 0.99}]}, "run_times": ["r²SCAN relaxation of the perfect supercell, in our DFT code (108 atoms): 33 s on 16 vCPUs (AMD EPYC).", "r²SCAN single points at the full cutoff, on the fine mesh with a search for lower electronic states, and on the coarse mesh, in our DFT code, 9 runs (107 to 108 atoms): 287 to 510 s each on 16 vCPUs (AMD EPYC, Intel Xeon).", "single points in PBEsol, RPBE, optB86b-vdW, in our DFT code, 4 runs (107 to 108 atoms): 71 to 576 s each on 8 vCPUs (AMD EPYC).", "relaxations of a reference crystal or molecule in each functional, in our DFT code, 8 runs (2 to 8 atoms): 5 to 13 s each on 8 vCPUs (AMD EPYC).", "a search for forms and paths with the learned potential PET-OMat-S 1.0, which only proposes structures (107 atoms): 204 s on 8 vCPUs (AMD EPYC).", "a stretch of the search for the lowest path, which is many r²SCAN relaxations and elastic bands, in our DFT code (107 atoms): 1,176 s on 16 vCPUs (Intel Xeon).", "a search for single sites' forms with the learned potential PET-OMat-S 1.0, which only proposes structures, 2 runs (107 to 108 atoms): 51 to 114 s each on 4 vCPUs (AMD EPYC, Intel Xeon).", "r²SCAN relaxations of one site, in our DFT code, 2 runs (107 to 108 atoms): 61 to 89 s each on 8 vCPUs (AMD EPYC)."]}